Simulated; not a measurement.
{"formula": "BaAl2O4", "space_group": "P6_322", "property": "refractive index and optical absorption", "method": {"name": "r²SCAN by independent particles, moved to HSE06's gap, without excitons, local fields, phonons or spin–orbit coupling", "program": "dft", "known_error": "In our tests on 54 crystals with direct gaps over 1.2 eV, it missed the refractive index measured below the gap by 3% on average, while Abbe numbers were about a quarter too high, and absorption near the edge was often only half the measured."}, "notes": ["Coordinates of k are in the reciprocal axes of the conventional cell.", "The remaining notes are on the crystal's structure and ground state.", "The gap in r²SCAN is typically 20 to 30% too narrow, by our tests."], "structure": {"cell": {"a": 5.204, "c": 8.895}, "sites": [["Ba", "2b", 0, 0, 0.25], ["Al", "4f", "1/3", "2/3", 0.0541], ["O", "2c", "1/3", "2/3", 0.25], ["O", "6g", 0.6464, 0, 0]], "relaxed_in": "r²SCAN", "starting_structure": "a calculated one from the Materials Project"}, "values": {"refractive_index_at_long_wavelengths": 1.66, "electronic_permittivity": 2.76, "refractive_index_at_589_nm": 1.68, "birefringence_at_long_wavelengths": 0.005, "birefringence_at_589_nm": 0.005, "abbe_number": 57, "onset_of_direct_absorption_at_1_per_μm_eV": 6.46, "onset_above_band_gap_eV": 0.85, "onset_of_direct_absorption_at_10_per_μm_eV": 7.02, "direct_absorption_at_589_nm_per_μm": 0, "efficiency_of_an_ideal_solar_cell_0.5_μm_thick_by_direct_absorption_percent": 0.0}, "measured": ["Measured on BaAl2O4 (P63): refractive index 1.683 (at 589 nm)."], "ground_state": {"method": "r²SCAN", "program": "dft", "energy_above_hull_meV_per_atom": 0, "magnetic_order": "none"}, "notes_on_the_results": {"notes": ["Every transition is moved up by 1.07 eV, which makes the least direct gap 5.76 eV, as in HSE06. The band gap in HSE06 is 5.61 eV, and without phonons nothing is absorbed between the two.", "The transition across r²SCAN's least direct gap, at a point near k = (0, 0, 0.08), is forbidden or nearly so: its Kane energy 2|p|²/m is under 0.01 eV. The first transition at that point whose mean Kane energy is 1 eV or more lies 0.73 eV higher.", "Direct absorption that is under 1 per μm, but can still matter in a thick piece, begins at the least direct gap of 5.76 eV.", "The polarisations' onsets lie close together: their spread, from where one reaches 1 per μm to where all do, is 0.05 eV.", "Up to 13 eV, the mean ε₂, smoothed, has peaks of 3.0 at 8.9 eV, 3.9 at 10.0 eV and 2.6 at 11.2 eV.", "The onsets share the error of HSE06's gap. In our tests on crystals other than halides to which it gave 4 to 6 eV, HSE06 missed 14 measured band gaps by 0.4 eV on average, nearly always too narrow, and 28 edges of absorption by as much, either way.", "The remaining notes are on the crystal's structure and ground state.", "The crystal's relaxation began in space group C2 with 14 atoms in the primitive cell, and ended within 0.03 Å of the higher symmetry of space group P6_322."]}, "run_times": {"this_property": ["HSE06 single point with band energies (14 atoms, 24 k-points, bands at 5 k-points): 18 s on 16 vCPUs (AMD EPYC).", "r²SCAN single point with independent-particle optics, 2 runs (14 atoms, 84 k-points): 18 s (1 k-point for the optics, 38 empty bands) and 8.2 min (55 empty bands) on 4 vCPUs (AMD EPYC).", "Together these used 39 vCPU-minutes."]}}